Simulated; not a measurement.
{"layers_of": "C2H5", "formula": "C2H5", "series": "Only the coverage changes.", "face": "NiAl(100)", "about": "Part of a network of reactions for the thermal atomic layer deposition of NiAl on itself. The slab was cut from the crystal at rev-vdW-DF2's lattice (a = 2.881 Å), and is 8.6 Å thick, with its lowest 57% of atoms held and Al outermost. In rev-vdW-DF2 its surface energy is 26% above that of the lowest face that was tried, (110), at chemical potentials midway between those of the film's equilibria with its two neighbouring solids. In rev-vdW-DF2's tests of this slab with Cl, CO and an adatom, a finer k-mesh than the energies' moved an energy of adsorption by up to 0.02 eV (1.4%), a wider cell (where the site was the same) by 0.007 eV (0.4%), and more held layers by 0.03 eV (1.9%), where the percentages are of those energies' mean size.", "method": "Plane-wave PAW DFT in our DFT code. rev-vdW-DF2 made the structures and vibrations, from starts that learned potentials proposed, and r²SCAN+rVV10, optB88-vdW and RPBE are single points on those structures. optB88-vdW is close kin to rev-vdW-DF2, so their agreement shows little. RPBE has no dispersion, so it binds large fragments too weakly, to the slab and to each other. A star marks what is adsorbed. Energies are electronic, with no zero-point energy unless they say so. PET-MAD ran with D3 dispersion. The slab is Al48Ni36, with its lowest 48 atoms held, in a cell of 1.00 nm² by 25 Å, with a dipole correction. Its k-mesh is 2×2 shifted for structures and 3×3 shifted for energies, which are extrapolated from a Gaussian smearing of 0.2 eV. Each energy had a search for lower electronic states. rev-vdW-DF2's also tested for a magnet, and the other methods have spin only where it found one. Each layer is the lowest that was found with every copy whole and touching the slab, and with no atom of the slab over about 1.8 Å from its site. It has to repeat with the cell, so an order that doesn't fit is missed. Copies may not come within bonding distance, of about 1.25 single bonds, except by metal, Si or B atoms, or as bare P. Nothing here tests a layer against breaking up, or against a compound of the film.", "known_errors": ["Against 9 binding energies of H, O and small molecules on Ru, Rh and Ir, derived from measurements, the mean absolute error was 0.33 eV (29% of the mean size) in rev-vdW-DF2, 0.49 (43%) in r²SCAN+rVV10, 0.33 (29%) in optB88-vdW and 0.29 (25%) in RPBE. In rev-vdW-DF2, all of them were too strong. RPBE's error is mostly that of NH₃ and two alkanes, which it binds too weakly or not at all. In rev-vdW-DF2, 7 differences between them of over 0.2 eV (0.61 on average) were 25% off, and 100% had the right sign. So rev-vdW-DF2 missed our pass mark (0.2 eV and 25%, with differences under 50% off and 85% right in sign). Trends between faces are barely tested. No measured case had a halogen, a precursor or a large ligand, or was on Mo or a compound.", "Against the 7 densest layers seen in vacuum on Ru and Rh, the mean absolute error was 0.10 of a layer (17% of the mean size) in rev-vdW-DF2, 0.14 (23%) in r²SCAN+rVV10, 0.10 (17%) in optB88-vdW and 0.08 (14%) in RPBE. Ours end where one more molecule binds by under 30 kT, partly at assumed temperatures, and Cl's and Br's were 56% and 31% too dense in rev-vdW-DF2, though slow sticking may limit the measured ones. Against 2 measured falls of binding with coverage on Ru, the mean absolute error was 0.18 eV (41% of the mean size) in rev-vdW-DF2, 0.15 (34%) in r²SCAN+rVV10, 0.18 (40%) in optB88-vdW and 0.07 (16%) in RPBE. So rev-vdW-DF2 met our pass mark (20% in the layers, and 0.2 eV and 50% in the falls). No measured case was of a large ligand, or on Mo or a compound.", "For 42 random fragments and faces, a search twice as long from another seed differed by 0.010 eV a copy on average over 216 counts (4% of their mean change with coverage), and 0.24 at worst, where no atom of the slab had moved by over 0.8 Å. Where one had, it was 0.037 eV a copy on average over 69 counts (11% of their mean change with coverage), and 0.23 at worst.", "In 54 random cases with no spin in the narrower cells, VASP's r²SCAN+rVV10 gave the changes in a copy's mean energy with coverage within 0.011 eV of this program's on average (2.4% of their mean size), and 0.05 eV at worst."], "search": "At each count the learned potential PET-MAD began 48 to 112 relaxations, of ordered and random arrangements and of changes to the lowest. Another learned potential also ranked the lowest, with short anneals. DFT relaxed up to 4 of each count, and a lower one may exist.", "reaction": "2 CH4(g) → C2H5* + 1.5 H2(g)", "how_to_read": "A further copy's energy is the mean for those added since the row before. Structures have z from the clean slab's highest atom, and leave out H. Distances between copies leave out H.", "clean_face_in_rev-vdW-DF2": {"sides_Å": [[10.39, 0.0], [-3.99, 9.59]], "repeats_of_its_smallest_cell": 12, "work_function_eV": 4.22, "highest_atoms_Å": "Ni 2.40 8.79 -1.36; Ni 4.79 7.19 -1.37; Ni 7.19 5.59 -1.36; Ni -1.60 7.99 -1.37; Ni 0.80 6.39 -1.37; Ni 3.20 4.79 -1.37; Ni 5.59 3.20 -1.37; Ni 7.99 1.60 -1.36; Ni -0.80 4.00 -1.36; Ni 1.60 2.40 -1.36; Ni 3.99 0.80 -1.37; Ni 0.00 0.00 -1.37; Al 2.80 6.79 0.00; Al 5.19 5.19 0.00; Al 7.59 3.59 0.00; Al -1.20 5.99 0.00; Al 1.20 4.40 0.00; Al 3.60 2.80 0.00; Al 5.99 1.20 0.00; Al 4.39 9.19 0.00; Al -0.40 2.00 0.00; Al 2.00 0.40 0.00; Al 0.40 8.39 0.00; Al 6.79 7.59 0.00"}, "layers": [{"copies": 1, "per_nm²": 1.0, "each_further_copy_eV": {"rev-vdW-DF2": 0.42, "r²SCAN+rVV10": 0.5, "optB88-vdW": 0.35, "RPBE": 1.0, "range": "0.65 eV, 115% of their mean size (0.15 eV without RPBE)", "signs": "agree"}, "in_rev-vdW-DF2": {"copies_by_their_bonds": {"C to 1 Al": 1}, "bonds_to_the_slab_Å": {"C–Al": "2.01"}, "mean_bader_charge_e": -0.76, "work_function_eV": 4.17, "largest_move_of_a_slab_atom_Å": 0.24, "structure_Å": "C -2.02 9.93 2.25; C -0.71 9.53 2.94"}}, {"copies": 3, "per_nm²": 3.0, "each_further_copy_eV": {"rev-vdW-DF2": 0.45, "r²SCAN+rVV10": 0.53, "optB88-vdW": 0.37, "RPBE": 1.13, "range": "0.76 eV, 123% of their mean size (0.16 eV without RPBE)", "signs": "agree"}, "mean_of_all_copies_eV": {"rev-vdW-DF2": 0.44, "r²SCAN+rVV10": 0.52, "optB88-vdW": 0.36, "RPBE": 1.08}, "in_rev-vdW-DF2": {"copies_by_their_bonds": {"C to 1 Al": 3}, "bonds_to_the_slab_Å": {"C–Al": "2.02"}, "to_the_nearest_other_copy_Å": "3.83 to 3.94", "mean_bader_charge_e": -0.75, "work_function_eV": 4.1, "largest_move_of_a_slab_atom_Å": 0.2, "structure_Å": "C 10.04 2.06 2.21; C 8.69 2.25 2.90; C 3.54 2.73 2.21; C 4.88 2.60 2.93; C -1.14 6.09 2.21; C -2.46 6.33 2.94"}}, {"copies": 4, "per_nm²": 4.0, "each_further_copy_eV": {"rev-vdW-DF2": 0.47, "r²SCAN+rVV10": 0.54, "optB88-vdW": 0.37, "RPBE": 1.23, "range": "0.86 eV, 132% of their mean size (0.17 eV without RPBE)", "signs": "agree"}, "mean_of_all_copies_eV": {"rev-vdW-DF2": 0.45, "r²SCAN+rVV10": 0.53, "optB88-vdW": 0.36, "RPBE": 1.12}, "in_rev-vdW-DF2": {"copies_by_their_bonds": {"C to 1 Al": 4}, "bonds_to_the_slab_Å": {"C–Al": "2.02"}, "to_the_nearest_other_copy_Å": "3.85", "mean_bader_charge_e": -0.74, "work_function_eV": 4.05, "largest_move_of_a_slab_atom_Å": 0.18, "structure_Å": "C 0.46 8.48 2.19; C -0.88 8.67 2.91; C 4.33 9.13 2.19; C 5.68 8.98 2.90; C 5.13 5.11 2.19; C 6.47 4.91 2.91; C 1.26 4.45 2.19; C -0.08 4.61 2.90"}}, {"copies": 5, "per_nm²": 5.0, "each_further_copy_eV": {"rev-vdW-DF2": 0.77, "r²SCAN+rVV10": 0.81, "optB88-vdW": 0.68, "RPBE": 1.83, "range": "1.15 eV, 112% of their mean size (0.13 eV without RPBE)", "signs": "agree"}, "mean_of_all_copies_eV": {"rev-vdW-DF2": 0.51, "r²SCAN+rVV10": 0.58, "optB88-vdW": 0.43, "RPBE": 1.26}, "in_rev-vdW-DF2": {"copies_by_their_bonds": {"C to 1 Al": 5}, "bonds_to_the_slab_Å": {"C–Al": "2.02 to 2.03"}, "to_the_nearest_other_copy_Å": "3.38 to 3.81", "mean_bader_charge_e": -0.74, "work_function_eV": 4.01, "largest_move_of_a_slab_atom_Å": 0.19, "structure_Å": "C 3.48 2.95 2.15; C 4.66 3.64 2.84; C 0.18 8.85 2.16; C 1.27 9.73 2.78; C 10.07 1.98 2.17; C 8.74 1.88 2.92; C -1.24 5.68 2.19; C -2.36 6.36 2.97; C 2.90 6.65 2.20; C 4.09 7.30 2.90"}}, {"copies": 6, "per_nm²": 6.0, "each_further_copy_eV": {"rev-vdW-DF2": 1.11, "r²SCAN+rVV10": 1.13, "optB88-vdW": 1.03, "RPBE": 2.24, "range": "1.21 eV, 88% of their mean size (0.10 eV without RPBE)", "signs": "agree"}, "mean_of_all_copies_eV": {"rev-vdW-DF2": 0.61, "r²SCAN+rVV10": 0.68, "optB88-vdW": 0.53, "RPBE": 1.43}, "in_rev-vdW-DF2": {"copies_by_their_bonds": {"C to 1 Al": 6}, "bonds_to_the_slab_Å": {"C–Al": "2.02 to 2.04"}, "to_the_nearest_other_copy_Å": "3.35 to 3.38", "mean_bader_charge_e": -0.73, "work_function_eV": 3.94, "largest_move_of_a_slab_atom_Å": 0.22, "structure_Å": "C -2.28 3.70 2.11; C -1.92 5.10 2.58; C 8.64 -0.81 2.07; C 8.88 0.18 3.21; C 1.31 4.32 2.13; C 1.58 5.67 2.80; C 5.60 1.16 2.13; C 5.22 -0.18 2.75; C 4.92 4.81 2.17; C 5.08 5.71 3.41; C -2.01 10.11 2.15; C -2.15 8.81 2.95"}}, {"copies": 7, "per_nm²": 7.0, "each_further_copy_eV": {"rev-vdW-DF2": 1.57, "r²SCAN+rVV10": 1.62, "optB88-vdW": 1.52, "RPBE": 2.63, "range": "1.11 eV, 60% of their mean size (0.10 eV without RPBE)", "signs": "agree"}, "mean_of_all_copies_eV": {"rev-vdW-DF2": 0.75, "r²SCAN+rVV10": 0.81, "optB88-vdW": 0.67, "RPBE": 1.6}, "in_rev-vdW-DF2": {"copies_by_their_bonds": {"C to 1 Al": 7}, "bonds_to_the_slab_Å": {"C–Al": "2.02 to 2.06"}, "to_the_nearest_other_copy_Å": "3.22 to 3.44", "mean_bader_charge_e": -0.72, "work_function_eV": 3.94, "largest_move_of_a_slab_atom_Å": 0.24, "structure_Å": "C -1.04 5.40 2.08; C -0.96 6.17 3.41; C 2.23 7.12 2.03; C 2.97 6.96 3.36; C -1.30 9.53 2.08; C -1.79 9.85 3.49; C 3.50 3.17 2.09; C 2.14 3.67 2.52; C 9.71 1.44 2.09; C 9.46 2.22 3.39; C 6.37 1.70 2.00; C 6.31 0.84 3.27; C 6.43 7.40 2.06; C 5.96 6.03 2.52"}}, {"copies": 8, "per_nm²": 8.0, "each_further_copy_eV": {"rev-vdW-DF2": 2.08, "r²SCAN+rVV10": 2.07, "optB88-vdW": 2.01, "RPBE": 3.37, "range": "1.36 eV, 57% of their mean size (0.07 eV without RPBE)", "signs": "agree"}, "mean_of_all_copies_eV": {"rev-vdW-DF2": 0.92, "r²SCAN+rVV10": 0.97, "optB88-vdW": 0.84, "RPBE": 1.82}, "in_rev-vdW-DF2": {"copies_by_their_bonds": {"C to 1 Al": 8}, "bonds_to_the_slab_Å": {"C–Al": "2.01 to 2.08"}, "to_the_nearest_other_copy_Å": "3.11 to 3.43", "mean_bader_charge_e": -0.72, "work_function_eV": 3.94, "largest_move_of_a_slab_atom_Å": 0.28, "structure_Å": "C -0.49 5.18 1.86; C -0.21 5.83 3.21; C 6.68 7.23 2.08; C 6.70 8.21 3.25; C 6.57 0.38 1.96; C 6.67 0.94 3.38; C 3.54 2.46 2.06; C 3.57 3.32 3.32; C 3.08 6.21 1.97; C 3.32 7.02 3.24; C -0.66 1.76 2.03; C 0.26 2.11 3.20; C 6.76 3.82 2.00; C 7.31 4.12 3.41; C -0.59 8.64 1.94; C -0.15 8.98 3.37"}}, {"copies": 9, "per_nm²": 9.0, "each_further_copy_eV": {"rev-vdW-DF2": 2.34, "r²SCAN+rVV10": 2.33, "optB88-vdW": 2.33, "RPBE": 3.9, "range": "1.57 eV, 58% of their mean size (0.01 eV without RPBE)", "signs": "agree"}, "mean_of_all_copies_eV": {"rev-vdW-DF2": 1.07, "r²SCAN+rVV10": 1.12, "optB88-vdW": 1.0, "RPBE": 2.05}, "in_rev-vdW-DF2": {"copies_by_their_bonds": {"C to 1 Al": 9}, "bonds_to_the_slab_Å": {"C–Al": "2.00 to 2.11"}, "to_the_nearest_other_copy_Å": "2.99 to 3.19", "mean_bader_charge_e": -0.71, "work_function_eV": 4.0, "largest_move_of_a_slab_atom_Å": 0.29, "structure_Å": "C 0.53 2.70 1.89; C 0.00 2.88 3.32; C 3.23 6.35 1.96; C 2.44 6.22 3.26; C -2.02 9.25 2.02; C -2.31 9.83 3.40; C 1.34 9.08 1.88; C 0.81 9.19 3.32; C 7.74 3.31 2.00; C 6.87 3.37 3.26; C 3.96 2.52 1.95; C 3.64 3.25 3.24; C 4.90 9.47 2.01; C 4.13 9.53 3.33; C -0.47 6.07 2.00; C -1.10 6.19 3.39; C 6.49 6.45 1.90; C 6.18 6.87 3.35"}}, {"copies": 10, "per_nm²": 10.0, "each_further_copy_eV": {"rev-vdW-DF2": 4.55, "r²SCAN+rVV10": 4.65, "optB88-vdW": 4.6, "RPBE": 6.32, "range": "1.77 eV, 35% of their mean size (0.10 eV without RPBE)", "signs": "agree"}, "mean_of_all_copies_eV": {"rev-vdW-DF2": 1.42, "r²SCAN+rVV10": 1.47, "optB88-vdW": 1.36, "RPBE": 2.48}, "in_rev-vdW-DF2": {"copies_by_their_bonds": {"C to 1 Al": 9, "C to 1 Al (×2); H to 1 Al": 1}, "bonds_to_the_slab_Å": {"C–Al": "1.97 to 2.42", "H–Al": "1.88"}, "to_the_nearest_other_copy_Å": "2.90 to 2.94", "mean_bader_charge_e": -0.7, "work_function_eV": 4.14, "largest_move_of_a_slab_atom_Å": 0.32, "structure_Å": "C 0.09 8.75 2.07; C -0.03 8.15 3.47; C 7.00 8.01 2.06; C 6.76 7.54 3.49; C 5.49 5.33 2.03; C 5.26 4.58 3.34; C 2.22 4.13 1.86; C 1.64 4.11 3.27; C 2.47 7.01 2.08; C 3.06 6.80 3.47; C 5.23 1.86 1.90; C 5.61 1.51 3.35; C 1.49 1.20 1.90; C 1.99 1.10 3.33; C 4.20 9.39 2.10; C 4.71 9.92 3.45; C -1.06 5.80 2.12; C -1.43 5.17 3.47; C 7.90 3.06 1.68; C 9.33 2.74 1.91"}}, {"copies": 12, "per_nm²": 12.1, "each_further_copy_eV": {"rev-vdW-DF2": 6.9, "r²SCAN+rVV10": 6.97, "optB88-vdW": 7.06, "RPBE": 8.72, "range": "1.82 eV, 25% of their mean size (0.16 eV without RPBE)", "signs": "agree"}, "mean_of_all_copies_eV": {"rev-vdW-DF2": 2.33, "r²SCAN+rVV10": 2.39, "optB88-vdW": 2.31, "RPBE": 3.52}, "in_rev-vdW-DF2": {"copies_by_their_bonds": {"C to 1 Al": 9, "C to 2 Al": 3}, "bonds_to_the_slab_Å": {"C–Al": "2.00 to 2.27"}, "to_the_nearest_other_copy_Å": "2.73 to 2.76", "mean_bader_charge_e": -0.73, "work_function_eV": 3.9, "largest_move_of_a_slab_atom_Å": 0.2, "structure_Å": "C 4.99 1.93 1.80; C 5.30 1.82 3.30; C 0.19 5.12 1.80; C 0.50 5.02 3.30; C 5.32 5.48 1.91; C 5.25 4.85 3.30; C 1.95 0.64 1.94; C 2.42 0.37 3.36; C 2.75 7.03 1.94; C 3.22 6.76 3.36; C -0.27 2.28 1.91; C -0.34 1.65 3.30; C 7.54 3.84 1.94; C 8.02 3.57 3.36; C 0.53 8.67 1.91; C 0.46 8.05 3.30; C 5.79 8.32 1.80; C 6.10 8.22 3.30; C 7.58 0.67 1.74; C 7.36 0.04 3.11; C -2.00 7.06 1.74; C -2.23 6.43 3.11; C 2.79 3.86 1.74; C 2.56 3.24 3.11"}}], "denser_layers": "The search stopped once further copies bound over 3.5 eV more weakly than a lone one on PET-MAD. Beyond 9 in the cell further copies bind over 3.5 eV more weakly than a lone one in rev-vdW-DF2, so those rows are forced packings. A real layer may saturate well before that.", "whether_the_methods_agree_on_further_copies": {"margin_eV": 0.05, "on_each_member's_sign": {"agree": 10, "disagree": 0}, "on_each_pair's_order": {"agree": 42, "disagree": 0, "too_close_to_tell": 3}}, "run_times": ["a search for a fragment's layers with the learned potential PET-MAD (168 atoms): 6,232 s on 16 vCPUs (AMD EPYC).", "anneals by molecular dynamics, and relaxations with a learned potential, and not DFT, 10 runs (91 to 168 atoms): 101 to 148 s each on one shared H100.", "relaxations with a learned potential, and not DFT, 10 runs (91 to 168 atoms): 1 to 3 s each on one shared H100.", "rev-vdW-DF2 relaxation of a slab in our DFT code, 40 runs (84 to 168 atoms): 51 to 303 s each on 16 vCPUs (AMD EPYC, Intel Xeon).", "rev-vdW-DF2 single point on a slab in our DFT code, with a search for lower electronic states, 12 runs (84 to 168 atoms): 25 to 516 s each on 16 vCPUs (AMD EPYC, Intel Xeon).", "r²SCAN+rVV10 single point on a slab in our DFT code, with a search for lower electronic states, 11 runs (84 to 168 atoms): 95 to 463 s each on 16 vCPUs (AMD EPYC, Intel Xeon).", "optB88-vdW single point on a slab in our DFT code, with a search for lower electronic states, 11 runs (84 to 168 atoms): 37 to 180 s each on 16 vCPUs (AMD EPYC, Intel Xeon).", "RPBE single point on a slab in our DFT code, with a search for lower electronic states, 11 runs (84 to 168 atoms): 32 to 130 s each on 16 vCPUs (AMD EPYC, Intel Xeon)."]}